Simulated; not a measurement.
{"material": "amorphous SiO₂/largely crystalline HfO₂ with an oxide layer of Ac, at 10.9×10¹⁴ cations/cm²", "family": "thinner and thicker dipole layers between amorphous silica and largely crystalline hafnia", "design": {"dopant": "Ac", "codopant": null, "share": 50, "cations": 12}, "added_cations_1e14_per_cm2": {"Ac": 10.88}, "method": "Learned potentials made this structure. NEP89 quenched the two films, and PET-MAD relaxed them, and then, with every mass set to 25 u, melted the middle of the stack at 5000 K, held it at 3200 K for 4.5 ps, cooled it to 1400 K in 9 ps and then to 100 K, and relaxed it. r²SCAN at 500 eV (PAW, Γ point, dipole correction) then relaxed it for up to 12 steps, towards 0.12 eV/Å. Atoms tagged 0 stayed where the potentials put them, and those tagged 2 moved as one body. The undoped stacks' and crystalline oxides' values were calculated beforehand in the DFT code, with the same PAW files. A threshold shift is the vacuum step of a blank, which is the same stack with a layer of HfO₂, less this stack's. The blank's layer has as many cations as this one. What HSE06 adds to the blank is taken from a blank with eight. No cell was tested for whether bonds still join the silica to the hafnia.", "check_against_measurements": "At this dose the method failed its check. With La, Al and Y, mean shifts from the blank were 0.37 V off, where predicting no shift gives 0.29, though the three came out in the measured order. From the stack with no layer, which wasn't the check's zero, they were 0.20 V off. The measured values were interpolated or scaled from other doses, and the other elements and quantities are unchecked at this one. No measured shift was compared for Ac.", "limits": "There is no silicon channel, gate metal or fixed charge, and the layer was put at the interface by hand. The potentials have no explicit long-range electrostatics. PET-MAD's energies favour large dipoles more than r²SCAN's do, so it probably exaggerates differences between layers. The slab's free faces can set its gap. The melt's height is fixed by an assumed volume for each oxide, which the added thickness mostly repeats.", "note": "This is one small glass. Its step scatters from glass to glass by 0.6 to 1.2 V, depending on the layer, so only the mean of many is a prediction. A state's shares are as the DFT code divides it among the atoms, and another division would give other shares.", "zero_of_the_shifts": "The blank only adds HfO₂ to HfO₂, which should shift nothing, yet its vacuum step lies 0.41 ± 0.05 V from that of the stack with no layer, for an unknown cause. So the zero of these shifts is unsure by about that much, and those from the blank were mostly more negative than the measured ones.", "threshold_shift_of_all_cells_V": {"mean": -0.761, "standard_error": 0.081, "cells": 127, "mean_from_the_stack_with_no_layer": -0.349}, "r2SCAN": {"vacuum_step_hafnia_less_silica_eV": -0.932, "slab_gap_eV": 3.93, "highest_filled_state_shares": {"O": 0.92, "Si": 0.0, "Hf": 0.01, "Ac": 0.07}, "lowest_empty_state_shares": {"O": 0.62, "Si": 0.14, "Hf": 0.12, "Ac": 0.12}, "threshold_shift_V": -1.139, "largest_force_left_eV_per_angstrom": 0.219, "dopants": {"Ac": {"effective_coordination_number": 5.97, "oxygen_bond_angstrom": 2.558, "share_of_its_oxygens_on_Si": 0.36, "share_of_its_oxygens_on_Hf": 0.57}}, "Si_O_Si_bridges": 42, "oxygens_on_one_Si": 12, "O_O_bonds": 0}, "structure_from_the_learned_potentials": {"cell_angstrom": [10.5, 10.5, 31.0], "elements": "O O O Si O O Si Si O O O O O O Si O O Si Si O O O Si O O Si Si Si Si O O O Si Si O O O O O O O O O Si O Si O O O O O O Si Si Si O Si O Si O Si O O Si O Si Si O O O O O O O Hf Hf O O O Hf O O O Hf O Hf Hf O O O O Hf O Hf O O Hf O Hf O Hf O O Hf O Hf O O O O O O Hf O O O O Hf Hf Hf O O O O O Hf O Hf O O O Hf Hf Hf O O Hf O Hf O O O O O Ac O Ac Ac O O Ac O Ac O O O Ac O O O O Ac Ac O O Ac O O Ac O O Ac O Ac", "tags": "010101000100110001111001111100000010100001110011001100111000000011110011212111122111122221111111211112222122122221112211222111121211211221221121111111111111111111111111111111", "positions_angstrom": [[1.491, 1.993, 8.63], [4.072, 2.274, 13.029], [9.067, 2.102, 5.124], [6.003, 5.005, 11.577], [9.126, 8.83, 7.282], [2.679, 4.735, 9.792], [10.117, 4.784, 8.006], [3.852, 3.66, 6.293], [1.049, 8.034, 7.348], [6.408, 9.033, 12.086], [8.272, 7.332, 5.281], [5.706, 0.946, 7.851], [7.888, 1.893, 9.667], [10.25, 8.153, 9.77], [5.2, 6.271, 6.908], [8.322, 10.027, 5.086], [3.523, 3.583, 7.853], [0.991, 0.632, 9.343], [1.43, 10.411, 14.477], [1.432, 1.558, 14.488], [0.154, 4.432, 14.031], [2.605, 4.09, 5.381], [10.39, 8.672, 8.284], [3.409, 2.323, 10.367], [9.747, 5.786, 11.996], [8.919, 1.676, 10.911], [5.956, 9.895, 10.835], [9.046, 4.763, 10.957], [1.323, 4.971, 5.755], [8.034, 4.657, 5.478], [4.728, 7.453, 5.902], [4.507, 6.543, 8.355], [7.152, 0.854, 8.602], [3.943, 8.838, 6.198], [2.781, 7.446, 9.982], [4.949, 4.838, 6.203], [9.924, 4.779, 9.596], [9.481, 3.463, 7.302], [6.614, 1.457, 5.405], [8.233, 0.871, 7.383], [0.058, 4.29, 5.016], [6.977, 10.05, 9.574], [5.448, 0.877, 11.315], [3.281, 8.931, 9.362], [1.112, 4.947, 7.383], [1.286, 8.006, 5.736], [10.435, 0.995, 10.562], [5.589, 3.482, 11.256], [4.82, 10.1, 5.771], [6.773, 6.34, 7.169], [9.212, 3.214, 11.512], [10.364, 10.082, 14.02], [9.26, 3.594, 5.685], [5.319, 1.043, 6.261], [2.702, 3.147, 9.151], [4.808, 5.95, 10.873], [4.597, 2.23, 11.509], [9.29, 6.03, 7.366], [9.034, 8.709, 5.657], [0.013, 8.662, 5.008], [8.076, 6.075, 6.285], [2.578, 8.879, 5.347], [1.52, 6.485, 5.258], [8.101, 0.973, 5.76], [5.936, 5.46, 13.12], [3.668, 6.061, 9.679], [9.944, 5.853, 13.659], [0.32, 7.205, 13.834], [3.565, 8.89, 7.777], [4.25, 2.17, 5.865], [4.594, 9.178, 10.255], [8.437, 0.884, 12.199], [6.986, 5.37, 25.286], [8.003, 2.281, 20.518], [4.274, 5.608, 25.386], [5.131, 8.894, 21.697], [5.796, 8.759, 14.913], [9.577, 1.364, 17.857], [0.048, 5.972, 16.895], [4.391, 1.705, 25.425], [8.298, 0.256, 25.428], [0.646, 6.43, 19.478], [4.766, 5.791, 17.0], [8.633, 7.409, 21.721], [8.778, 3.198, 16.12], [7.056, 7.298, 24.599], [1.492, 3.564, 23.817], [5.352, 7.32, 25.819], [0.072, 3.488, 25.405], [4.042, 7.342, 20.806], [4.957, 9.831, 19.913], [2.531, 2.279, 20.689], [1.013, 9.765, 18.818], [2.603, 10.408, 17.669], [8.42, 1.38, 23.078], [2.272, 4.148, 16.455], [9.648, 9.078, 25.221], [0.129, 7.365, 22.074], [3.958, 5.3, 21.338], [4.488, 2.108, 20.293], [9.62, 1.714, 21.49], [8.115, 8.056, 25.992], [8.401, 6.181, 23.455], [9.264, 5.107, 24.98], [5.781, 1.954, 23.992], [9.459, 10.015, 18.771], [2.805, 2.114, 24.344], [4.984, 5.395, 23.571], [6.668, 7.703, 21.341], [2.42, 5.02, 24.823], [3.069, 10.497, 25.585], [8.573, 9.011, 23.511], [6.476, 3.876, 23.838], [6.529, 2.76, 18.636], [3.451, 9.314, 23.129], [8.945, 5.53, 20.919], [10.347, 6.767, 25.465], [4.264, 8.934, 25.055], [7.349, 4.222, 20.068], [9.298, 6.775, 18.216], [4.721, 3.655, 25.9], [5.582, 0.015, 25.546], [8.109, 3.295, 24.884], [0.398, 1.85, 23.244], [7.509, 7.03, 17.11], [6.179, 1.004, 20.063], [6.692, 4.077, 21.964], [9.476, 1.8, 24.762], [8.928, 8.147, 19.765], [0.296, 0.35, 25.373], [2.807, 3.661, 22.227], [7.659, 1.817, 17.142], [6.918, 0.115, 23.92], [0.566, 5.368, 21.13], [7.355, 0.159, 18.552], [2.967, 7.348, 25.281], [1.778, 0.218, 23.852], [9.823, 10.47, 20.752], [1.384, 6.825, 24.074], [5.889, 8.769, 23.652], [3.371, 8.572, 17.902], [0.142, 5.016, 23.304], [0.926, 8.794, 24.188], [6.349, 0.133, 21.89], [2.54, 3.934, 14.156], [6.05, 2.759, 15.957], [9.476, 2.012, 14.086], [1.73, 8.613, 20.755], [2.421, 9.63, 13.426], [2.253, 6.21, 22.174], [0.234, 3.592, 17.741], [0.262, 10.284, 8.248], [4.21, 3.487, 17.934], [2.164, 10.056, 9.912], [2.782, 4.52, 19.894], [5.535, 5.179, 19.841], [8.294, 8.633, 15.221], [7.679, 0.574, 15.504], [0.401, 3.237, 20.729], [9.532, 8.682, 17.246], [1.73, 9.828, 15.972], [5.49, 7.48, 18.576], [2.198, 6.891, 16.392], [4.057, 0.964, 16.778], [8.519, 6.144, 14.36], [0.488, 8.684, 11.929], [2.197, 1.816, 18.712], [2.032, 0.624, 21.728], [4.639, 7.704, 13.166], [3.132, 6.229, 14.322], [8.485, 4.866, 18.458], [6.847, 5.07, 15.725], [7.473, 5.165, 10.861], [5.259, 0.713, 14.798]]}, "structure_after_r2SCAN": {"cell_angstrom": [10.5, 10.5, 31.0], "elements": "O O O Si O O Si Si O O O O O O Si O O Si Si O O O Si O O Si Si Si Si O O O Si Si O O O O O O O O O Si O Si O O O O O O Si Si Si O Si O Si O Si O O Si O Si Si O O O O O O O Hf Hf O O O Hf O O O Hf O Hf Hf O O O O Hf O Hf O O Hf O Hf O Hf O O Hf O Hf O O O O O O Hf O O O O Hf Hf Hf O O O O O Hf O Hf O O O Hf Hf Hf O O Hf O Hf O O O O O Ac O Ac Ac O O Ac O Ac O O O Ac O O O O Ac Ac O O Ac O O Ac O O Ac O Ac", "tags": "010101000100110001111001111100000010100001110011001100111000000011110011212111122111122221111111211112222122122221112211222111121211211221221121111111111111111111111111111111", "positions_angstrom": [[1.491, 1.993, 8.63], [4.214, 2.291, 12.866], [9.067, 2.102, 5.124], [6.004, 4.926, 11.463], [9.126, 8.83, 7.282], [2.64, 4.753, 9.765], [10.117, 4.784, 8.006], [3.852, 3.66, 6.293], [1.049, 8.034, 7.348], [6.358, 9.122, 12.131], [8.272, 7.332, 5.281], [5.706, 0.946, 7.851], [7.831, 1.978, 9.57], [10.295, 8.096, 9.746], [5.2, 6.271, 6.908], [8.322, 10.027, 5.086], [3.523, 3.583, 7.853], [0.971, 0.629, 9.357], [1.588, 10.298, 14.06], [1.553, 1.433, 14.091], [0.033, 4.241, 13.896], [2.605, 4.09, 5.381], [10.39, 8.672, 8.284], [3.363, 2.34, 10.337], [9.862, 5.763, 11.931], [8.854, 1.721, 10.812], [5.988, 9.869, 10.785], [9.053, 4.778, 10.928], [1.323, 4.971, 5.755], [8.034, 4.657, 5.478], [4.728, 7.453, 5.902], [4.507, 6.543, 8.355], [7.152, 0.854, 8.602], [3.943, 8.838, 6.198], [2.788, 7.448, 9.962], [4.949, 4.838, 6.203], [9.957, 4.789, 9.58], [9.481, 3.463, 7.302], [6.614, 1.457, 5.405], [8.233, 0.871, 7.383], [0.058, 4.29, 5.016], [7.048, 10.023, 9.541], [5.436, 0.871, 11.058], [3.299, 8.954, 9.364], [1.112, 4.947, 7.383], [1.286, 8.006, 5.736], [10.375, 1.101, 10.474], [5.644, 3.45, 10.936], [4.82, 10.1, 5.771], [6.773, 6.34, 7.169], [9.166, 3.235, 11.448], [10.625, 9.867, 13.438], [9.26, 3.594, 5.685], [5.319, 1.043, 6.261], [2.664, 3.151, 9.132], [4.83, 5.924, 10.796], [4.658, 2.231, 11.343], [9.29, 6.03, 7.366], [9.034, 8.709, 5.657], [0.013, 8.662, 5.008], [8.076, 6.075, 6.285], [2.578, 8.879, 5.347], [1.52, 6.485, 5.258], [8.101, 0.973, 5.76], [5.805, 5.204, 13.017], [3.662, 6.057, 9.661], [9.817, 5.663, 13.631], [0.041, 7.064, 14.009], [3.565, 8.89, 7.777], [4.25, 2.17, 5.865], [4.663, 9.098, 10.181], [8.264, 0.921, 12.032], [6.89, 5.182, 24.856], [7.862, 2.099, 20.153], [4.178, 5.42, 24.956], [5.054, 8.689, 21.259], [5.722, 8.522, 14.961], [9.486, 1.174, 17.502], [-0.168, 5.748, 16.538], [4.295, 1.517, 24.996], [8.202, 0.068, 24.998], [0.596, 6.25, 19.068], [4.635, 5.644, 16.487], [8.564, 7.253, 21.306], [8.663, 2.977, 15.814], [6.96, 7.11, 24.17], [1.396, 3.376, 23.387], [5.256, 7.132, 25.389], [-0.024, 3.3, 24.976], [3.97, 7.149, 20.384], [4.828, 9.652, 19.493], [2.416, 2.104, 20.269], [0.92, 9.741, 18.508], [2.502, 10.264, 17.306], [8.31, 1.199, 22.672], [2.173, 4.073, 16.054], [9.552, 8.89, 24.791], [0.058, 7.149, 21.702], [3.885, 5.125, 20.876], [4.373, 1.936, 19.912], [9.497, 1.55, 21.072], [8.019, 7.868, 25.563], [8.305, 5.993, 23.025], [9.168, 4.919, 24.55], [5.685, 1.766, 23.563], [9.398, 9.844, 18.406], [2.709, 1.926, 23.914], [4.888, 5.207, 23.141], [6.599, 7.517, 20.953], [2.324, 4.832, 24.393], [2.973, 10.309, 25.155], [8.477, 8.823, 23.081], [6.38, 3.688, 23.408], [6.416, 2.558, 18.272], [3.36, 9.13, 22.722], [8.866, 5.39, 20.455], [10.251, 6.579, 25.036], [4.168, 8.746, 24.626], [7.209, 4.03, 19.635], [9.174, 6.574, 17.92], [4.625, 3.467, 25.47], [5.486, -0.173, 25.116], [8.013, 3.107, 24.454], [0.29, 1.672, 22.82], [7.45, 6.893, 16.819], [6.052, 0.822, 19.653], [6.608, 3.933, 21.556], [9.38, 1.612, 24.333], [8.9, 7.999, 19.423], [0.2, 0.162, 24.943], [2.691, 3.476, 21.812], [7.55, 1.574, 16.783], [6.822, -0.073, 23.49], [0.488, 5.183, 20.71], [7.262, -0.053, 18.192], [2.871, 7.16, 24.852], [1.682, 0.03, 23.422], [9.678, 10.305, 20.394], [1.288, 6.637, 23.644], [5.793, 8.581, 23.223], [3.066, 8.361, 17.596], [0.031, 4.811, 22.88], [0.83, 8.606, 23.759], [6.231, -0.047, 21.479], [2.486, 3.847, 13.758], [5.968, 2.475, 15.647], [9.511, 1.741, 13.891], [1.672, 8.393, 20.299], [2.764, 9.518, 13.223], [2.178, 6.019, 21.764], [0.146, 3.42, 17.385], [0.272, 10.278, 8.235], [4.106, 3.293, 17.51], [2.193, 10.077, 9.883], [2.674, 4.334, 19.499], [5.421, 4.984, 19.384], [8.248, 8.397, 14.933], [7.701, 0.346, 15.155], [0.28, 3.062, 20.299], [9.574, 8.449, 16.935], [1.654, 9.739, 15.598], [5.32, 7.422, 17.979], [1.882, 6.769, 16.004], [4.077, 0.702, 16.55], [8.286, 5.894, 14.021], [0.866, 8.039, 11.913], [2.101, 1.721, 18.279], [1.942, 0.451, 21.321], [4.676, 7.525, 13.116], [2.689, 6.295, 13.584], [8.328, 4.659, 18.051], [6.83, 4.793, 15.551], [7.496, 5.232, 10.836], [5.219, 0.483, 14.451]]}, "run_times": ["melt and quench of 2 cells with the learned potential PET-MAD, 64 runs (174 atoms): 2,699 to 5,147 s each on 4 vCPUs (AMD EPYC, Intel Xeon).", "r²SCAN relaxation, 128 runs (174 atoms): 419 to 4,135 s each on 16 vCPUs (AMD EPYC, Intel Xeon).", "a step, with no result as it stopped with an error, 8 runs: 7 to 9 s each on 16 vCPUs (AMD EPYC, Intel Xeon)."]}